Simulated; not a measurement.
{"title": "ClF₃ breaking its Cl–F bond, on bare tetragonal SrTiO₃(001), TiO₂-ended", "sort": "an etchant's dissociation", "process": "chemical etching, by neutral molecules or atoms in a vacuum, with no ions, light or solvent", "equation": "the surface + ClF₃(g) → Cl (on 2 O) + 3 F (each on 1 Ti)", "notation": "A star marks an atom that is bound to the rest of the solid, a dot a dangling bond, and (g) one molecule or atom in the gas.", "surface": "bare tetragonal SrTiO₃(001), TiO₂-ended.", "molecules": ["ClF₃, chlorine trifluoride"], "series": [{"series": "A molecule breaks one of its bonds on a bare surface (the surface: bare tetragonal SrTiO₃(001), TiO₂-ended)", "what_changes": "the etchant", "here": "ClF₃"}, {"series": "A molecule breaks one of its bonds on a bare surface (the etchant: ClF₃)", "what_changes": "the surface and its site", "here": "bare tetragonal SrTiO₃(001), TiO₂-ended"}], "method": {"slab": "The slab was cut from the bulk crystal, with 5 planes, of which the lowest 2 are held. Its back is bare and relaxed. For this record DFT relaxed all but the 40 held atoms of the slab's 104 (Sr₁₆Ti₂₄O₆₄), in a periodic cell of 11.00 by 11.00 Å at 90° (1.21 nm²) that is 25 Å high.", "dft": "Plane-wave PAW DFT, with a cutoff of 570 eV (around which the plane waves fade out), a 2×2 mesh of k-points shifted from Γ by 0.5 and 0.5 of a step, Gaussian smearing of 0.01 eV and a dipole correction. Each gas is one molecule in a box, at the same cutoff. Structures were converged on r²SCAN+rVV10's own forces, to 0.03 eV/Å unless a doubt says otherwise, by our optimiser, in which a learned potential only chooses the next point. Each energy is then a single point with a search for lower electronic states, magnetic ones included. The values in HSE06-D3(BJ), rev-vdW-DF2 and RPBE are such single points on r²SCAN+rVV10's structures, and not those methods' own minima or saddles. RPBE has no dispersion term, so can put a state that dispersion binds, as it does a large adsorbed molecule, far too high.", "search": "Paths were searched with the potential PET-MAD (PET-MAD-S 1.6, learned from r²SCAN without spin), with D3(BJ) added. From 4 choices of reacting atoms it relaxed 240 poses with the bonds half made, tried to climb from 48 of them to saddles, and drove the bonds from 30 other starts, and found 30 paths, repeats included. 2 of the lowest paths were then tried in DFT. The record gives one that runs downhill from the gas if there is one, and otherwise the lowest, preferring those without side reactions. Each saddle has a negative curvature in DFT, and was followed down on both sides. A lower path, or another reaction altogether, may exist. Any barrier between the gas and the path's start wasn't searched for in DFT. Beside those counts, a second search from 33 new starts, with another learned potential, offered DFT one further path. The path that is given came from it. The lowest product was sought from poses of the whole gas, and then by 635 relaxations in another learned potential, with the fragments set down at random sites or as in like cases' products. DFT relaxed 4 of the forms that those searches gave. The times that are listed leave out those searches' runs on the potentials.", "zero_point_terms": "They are harmonic, from the vibrations of 13 atoms at and around the reacting bonds, with all the others held.", "warnings": "The optimiser's points go through the program's interface for dynamics, which can warn of a trajectory's energy whenever the search jumps to an unrelated structure. A real change of electronic state at a given structure shows against its single point, and is then listed as a doubt."}, "known_errors": ["This sort of step hasn't been checked against measurements. Where 17 saddles from the same search were set against experiments, mostly for small molecules on silicon and metals, r²SCAN+rVV10's energy from the gas was off by 0.38 eV on average (70% of their mean size), and too low in 16.", "In a random 44 steps with a whole barrier, a harder search from another seed moved that by a mean 0.04 eV (3%), and lowered no highest saddle by over 0.05 eV, but in two it found only a barrier 0.3 or 0.5 eV (5 or 48%) higher. Of eight with a partial or stray path, it lowered one by 1.05 eV (75% of those barriers' mean). Of 11 with no barrier, it gave a saddle in one. ", "Energies are electronic ones, extrapolated to no smearing, with no zero-point, thermal or entropy terms and no spin–orbit coupling. They hold for this slab and coverage, and the slab's size wasn't varied for this case.", "The usual search tries only some starts, at nearby pairs of sites, so for a dissociation it can miss a much easier route, such as an attack from another side or by a farther atom."], "doubts": ["This slab is the plain cut of the crystal's low-temperature form, and leaves out any reconstruction of the real face.", "Some of these results are doubtful; see the notes after them."], "reacting_bonds": {"mechanism_searched": "One Cl–F bond parts. The halves were drawn towards open atoms of the surface, but are free to end anywhere, or to part further.", "site_and_mechanism": "with F drawn to Ti and Cl to O", "bonds_to_break": ["F106–Cl105"], "pairs_that_the_search_drew_together": ["Ti81–F106", "O93–Cl105"]}, "outcome": "One saddle was found on the path. The lowest product found with no other bond of the gas parted is ClF₂ (on 1 O and 2 Ti) + F (on 1 Ti).", "values": [{"quantity": "barrier", "definition": "The energy of the saddle less that of the path's start.", "eV": {"r²SCAN+rVV10": 0.12, "HSE06-D3(BJ)": 0.0, "rev-vdW-DF2": 0.17, "RPBE": 0.1}, "agreement": "The slab's 3 methods with dispersion span 0.17 eV, or 142% of r²SCAN+rVV10's value.", "zero_point_term_to_add_eV": {"r²SCAN+rVV10": 0.0}}, {"quantity": "saddle's energy from the gas", "definition": "The energy of the saddle less that of the reactants apart. It's negative where the saddle lies below the gas's level.", "eV": {"r²SCAN+rVV10": -2.25, "HSE06-D3(BJ)": -2.1, "rev-vdW-DF2": -2.01, "RPBE": -1.21}, "agreement": "The slab's 3 methods with dispersion agree on the sign, and span 0.24 eV, or 11% of r²SCAN+rVV10's value. RPBE, without dispersion, has the same sign as r²SCAN+rVV10.", "zero_point_term_to_add_eV": {"r²SCAN+rVV10": 0.02}}, {"quantity": "reverse barrier", "definition": "The energy of the saddle less that of the path's end.", "eV": {"r²SCAN+rVV10": 3.29, "HSE06-D3(BJ)": 3.6, "rev-vdW-DF2": 2.92, "RPBE": 2.83}, "agreement": "The slab's 3 methods with dispersion span 0.68 eV, or 21% of r²SCAN+rVV10's value.", "zero_point_term_to_add_eV": {"r²SCAN+rVV10": -0.03}}, {"quantity": "adsorption energy, as an adduct", "definition": "The energy of the path's start less that of the reactants apart. It's negative where the gas binds, and includes the adduct's new bond (O93–Cl105 at 1.83 Å). Only places near the reacting sites were searched.", "eV": {"r²SCAN+rVV10": -2.37, "HSE06-D3(BJ)": -2.09, "rev-vdW-DF2": -2.18, "RPBE": -1.32}, "agreement": "The slab's 3 methods with dispersion agree on the sign, and span 0.28 eV, or 12% of r²SCAN+rVV10's value. RPBE, without dispersion, has the same sign as r²SCAN+rVV10.", "zero_point_term_to_add_eV": {"r²SCAN+rVV10": 0.02}}, {"quantity": "reaction energy", "definition": "The energy of the path's end less that of the reactants apart. It's negative where the step releases energy. The product is the minimum in which this path ends, and may not be the lowest.", "eV": {"r²SCAN+rVV10": -5.54, "HSE06-D3(BJ)": -5.69, "rev-vdW-DF2": -4.94, "RPBE": -4.04}, "agreement": "The slab's 3 methods with dispersion agree on the sign, and span 0.75 eV, or 14% of r²SCAN+rVV10's value. RPBE, without dispersion, has the same sign as r²SCAN+rVV10.", "zero_point_term_to_add_eV": {"r²SCAN+rVV10": 0.06}}, {"quantity": "reaction energy to the lowest product found, with no further reaction", "definition": "The energy of the same bond's splitting, to the lowest product of a separate search over sites and conformers, which a learned potential proposed and DFT relaxed. No path to that product was calculated. This case's series take this value. In it Cl105 is bonded to O100, F106 and F108; F107 is bonded to Ti81. The path's own product is lower, but has reacted further.", "eV": {"r²SCAN+rVV10": -3.9, "HSE06-D3(BJ)": -3.86, "rev-vdW-DF2": -3.49, "RPBE": -2.66}, "agreement": "The slab's 3 methods with dispersion agree on the sign, and span 0.41 eV, or 11% of r²SCAN+rVV10's value. RPBE, without dispersion, has the same sign as r²SCAN+rVV10."}], "rate_constants": {"about": "log₁₀ of rates in s⁻¹ over one saddle at one site, by harmonic transition-state theory. Each takes its method's energies, and r²SCAN+rVV10's quantum vibrations of the atoms that the zero-point terms cover, with those under 50 cm⁻¹ raised to that. The spread is that of the methods with dispersion. It isn't the whole error, since tunnelling, other paths, anharmonic motion and the other atoms' entropy are left out. None is given where a barrier is too low for the theory, or from a molecule that the method binds by under 3kT. They haven't been checked against measurements, and aren't rates of growth or etching.", "tables": [{"of": "From the path's start over the saddle. The molecule can desorb instead, so this doesn't rank gases by how readily they react.", "rates": [{"celsius": 25, "log10_per_second": {"r²SCAN+rVV10": 10.3, "HSE06-D3(BJ)": null, "rev-vdW-DF2": 9.3, "RPBE": 10.5}}, {"celsius": 250, "log10_per_second": {"r²SCAN+rVV10": 11.1, "HSE06-D3(BJ)": null, "rev-vdW-DF2": 10.6, "RPBE": 11.3}}, {"celsius": 600, "log10_per_second": {"r²SCAN+rVV10": 11.6, "HSE06-D3(BJ)": null, "rev-vdW-DF2": 11.3, "RPBE": 11.7}}]}, {"of": "Backwards from the path's end over the saddle.", "rates": [{"celsius": 25, "log10_per_second": {"r²SCAN+rVV10": -42.6, "HSE06-D3(BJ)": -47.8, "rev-vdW-DF2": -36.5, "RPBE": -34.9}, "spread_in_decades": 11.3}, {"celsius": 250, "log10_per_second": {"r²SCAN+rVV10": -18.9, "HSE06-D3(BJ)": -21.9, "rev-vdW-DF2": -15.4, "RPBE": -14.5}, "spread_in_decades": 6.5}, {"celsius": 600, "log10_per_second": {"r²SCAN+rVV10": -6.3, "HSE06-D3(BJ)": -8.0, "rev-vdW-DF2": -4.2, "RPBE": -3.6}, "spread_in_decades": 3.8}]}]}, "notes": ["In the potential, 30 of the 30 paths that were found reached the product with no saddle."], "states": {"about": "All of these are r²SCAN+rVV10's, unless a key names another method. An atom's number is its place in the cell, and a bonded neighbour is any atom within about 1.3 times the sum of the covalent radii, which at a saddle can be a mere contact. Energies count from the surface before the step, with any arriving gas far away. An imaginary wavenumber is from DFT's curvature along a direction that the optimiser's model gave, so its size is a lower limit. A slab's gap and edges are those of the whole thin slab at its k-points, surface states and underside included, so they aren't the material's own. Those points omit Γ, so they can overstate even the slab's gap, and serve only to compare states. Where a molecule has no bound empty level, its LUMO is a state of its box. The dipole is the whole cell's, and is positive where its positive end is on top.", "in_order": [{"state": "the surface before the step", "is": "a minimum", "bonded_neighbours_Å": {"Ti81": "O89 1.85, O77 1.85, O101 1.86, O97 2.04, O93 2.05", "O93": "Ti88 1.85, Ti81 2.05, Sr71 2.63, Sr66 2.70"}, "bader_charges_e": {"Ti81": 2.29, "O93": -1.25}, "gap_eV": {"r²SCAN+rVV10": 1.88, "HSE06-D3(BJ)": 3.03}, "band_edges_from_the_vacuum_eV": {"r²SCAN+rVV10": {"highest_filled": -5.64, "lowest_empty": -3.76}, "HSE06-D3(BJ)": {"highest_filled": -6.31, "lowest_empty": -3.28}}, "dipole_e_Å": 0.0}, {"state": "the arriving gas", "is": "a molecule of ClF₃", "lengths_Å": {"F106–Cl105": 1.71}, "bonded_neighbours_Å": {"Cl105": "F107 1.61, F106 1.71, F108 1.71", "F106": "Cl105 1.71"}, "bader_charges_e": {"Cl105": 1.31, "F106": -0.47}, "homo_lumo_gap_eV": {"r²SCAN+rVV10": 3.45, "HSE06-D3(BJ)": 5.12}}, {"state": "the path's start", "is": "a minimum", "energy_eV": -2.37, "lengths_Å": {"F106–Cl105": 1.85, "Ti81–F106": 2.07, "O93–Cl105": 1.83}, "bonded_neighbours_Å": {"Ti81": "O89 1.80, O101 1.84, O77 1.91, O97 2.09, O93 2.14, F106 2.07", "O93": "Cl105 1.83, Ti81 2.14, Ti88 2.15, Sr71 2.78, Sr66 2.89", "Cl105": "F107 1.78, F106 1.85, F108 1.97, O93 1.83", "F106": "Cl105 1.85, Ti81 2.07"}, "bader_charges_e": {"Ti81": 2.32, "O93": -1.05, "Cl105": 1.1, "F106": -0.51, "sum over the atoms from the gas": -0.45}, "gap_eV": {"r²SCAN+rVV10": 1.29, "HSE06-D3(BJ)": 2.39}, "dipole_e_Å": -0.67, "other_bonds_since_the_reactants": "Ti88–F108 formed"}, {"state": "the saddle", "is": "a saddle", "energy_eV": -2.25, "lengths_Å": {"F106–Cl105": 2.61, "Ti81–F106": 1.8, "O93–Cl105": 1.69}, "imaginary_wavenumber_per_cm": 35, "bonded_neighbours_Å": {"Ti81": "O89 1.80, O101 1.84, O97 2.09, O77 2.15, O93 2.28, F106 1.80", "O93": "Cl105 1.69, Ti88 2.15, Ti81 2.28, Sr71 2.93", "Cl105": "O93 1.69, F107 1.77, F108 1.80", "F106": "Ti81 1.80"}, "bader_charges_e": {"Ti81": 2.34, "O93": -0.97, "Cl105": 1.1, "F106": -0.65, "sum over the atoms from the gas": -0.5}, "gap_eV": {"r²SCAN+rVV10": 0.48, "HSE06-D3(BJ)": 1.62}, "dipole_e_Å": -0.62, "other_bonds_since_the_reactants": "Ti88–F108 formed"}, {"state": "the path's end", "is": "a minimum", "energy_eV": -5.54, "lengths_Å": {"F106–Cl105": 2.72, "Ti81–F106": 1.8, "O93–Cl105": 1.61}, "bonded_neighbours_Å": {"Ti81": "O89 1.77, O101 1.78, O77 2.09, O93 2.28, O97 2.28, F106 1.80, Cl105 2.80", "O93": "Cl105 1.61, Ti88 2.27, Ti81 2.28, Sr71 2.97", "Cl105": "O97 1.61, O93 1.61, Ti81 2.80, Sr71 3.32", "F106": "Ti81 1.80"}, "bader_charges_e": {"Ti81": 2.31, "O93": -0.9, "Cl105": 1.02, "F106": -0.66, "sum over the atoms from the gas": -0.95}, "gap_eV": {"r²SCAN+rVV10": 1.86, "HSE06-D3(BJ)": 3.02}, "dipole_e_Å": -0.62, "other_bonds_since_the_reactants": "Sr71–Cl105, Ti81–Cl105, Ti87–F107, Ti88–F108 and O97–Cl105 formed, and Ti87–O97, Ti88–O93, Cl105–F107 and Cl105–F108 parted"}]}, "structures": {"about": "Positions in Å of the reacting groups and the atoms that hold them, with the vacuum along +z. The minima and saddles are r²SCAN+rVV10's. The slab is periodic in its plane, so two bonded atoms may be printed a cell apart.", "the path's start": "Sr66 2.74 5.48 11.98; Sr71 5.47 2.76 11.99; O77 2.83 2.82 11.88; Ti81 2.57 2.69 13.77; Ti87 5.41 0.00 13.69; Ti88 5.57 5.69 13.81; O89 1.37 1.35 13.71; O93 4.17 4.08 14.06; O97 4.15 1.32 13.70; O101 1.40 4.10 13.73; Cl105 4.22 4.02 15.89; F106 2.90 2.73 15.81; F107 4.21 3.88 17.66; F108 5.59 5.44 15.79", "the saddle": "Sr66 2.71 5.47 11.94; Sr71 5.46 2.74 11.96; O77 2.88 2.85 11.87; Ti81 2.52 2.64 13.97; Ti87 5.41 0.00 13.69; Ti88 5.57 5.70 13.74; O89 1.34 1.34 13.60; O93 4.28 4.07 14.29; O97 4.15 1.34 13.74; O101 1.45 4.11 13.71; Cl105 4.93 3.58 15.77; F106 2.57 2.47 15.77; F107 5.84 3.44 17.29; F108 5.67 5.22 15.82", "the path's end": "Sr66 2.77 5.50 11.88; Sr71 5.51 2.72 11.88; O77 2.96 2.76 11.94; Ti81 2.34 2.75 13.93; Ti87 5.64 -0.24 13.99; Ti88 5.64 5.72 13.99; O89 1.35 1.32 13.56; O93 4.25 3.95 14.28; O97 4.24 1.54 14.27; O101 1.35 4.18 13.56; Cl105 4.87 2.74 15.14; F106 2.22 2.75 15.73; F107 5.79 -0.05 15.76; F108 5.79 5.53 15.77"}, "notes_on_the_results": {"doubts": ["By the path's end, Cl105–F107 and Cl105–F108 parted too. The search didn't ask for that, and the energies include it.", "Another proposed path, which might be lower, came to nothing in DFT. It reacted in another way first."]}, "run_times": ["search for the step's paths with the learned potential PET-MAD and D3(BJ), 2 runs (108 atoms): 1,451 to 4,240 s each on 16 vCPUs (AMD EPYC, Intel Xeon).", "starts for a second search with the learned potential PET-MAD and D3(BJ), 2 runs (108 atoms): 409 to 518 s each on 8 vCPUs (AMD EPYC).", "searches for saddles and their ends with a learned potential, and not DFT, 2 runs (108 atoms): 121 to 161 s each on one shared H100.", "r²SCAN+rVV10 relaxation, with the learned potential PET-MAD choosing the steps, 5 runs (104 to 108 atoms): 133 to 534 s each on 16 vCPUs (AMD EPYC 9755, Intel Xeon, Intel Xeon 6975P-C).", "r²SCAN+rVV10 single point, with a search for lower electronic states, 8 runs (104 to 108 atoms): 248 to 771 s each on 16 vCPUs (AMD EPYC, AMD EPYC 9755, Intel Xeon).", "r²SCAN+rVV10 relaxation of a molecule in the DFT code, with the learned potential PET-MAD choosing the steps (4 atoms): 16 s on 8 vCPUs (AMD EPYC).", "r²SCAN+rVV10 single point of a molecule in the DFT code, with a search for lower electronic states (4 atoms): 16 s on 8 vCPUs (AMD EPYC).", "r²SCAN+rVV10 search for saddles and their ends in the DFT code, with the learned potential PET-MAD choosing the steps, 2 runs (108 atoms): 11,926 to 19,544 s each on 16 vCPUs (Intel Xeon, Intel Xeon 6975P-C).", "search for the lowest product with the learned potential PET-MAD and D3(BJ) (108 atoms): 658 s on 16 vCPUs (AMD EPYC).", "rev-vdW-DF2 single point of a molecule in the DFT code, with a search for lower electronic states (4 atoms): 15 s on 8 vCPUs (AMD EPYC).", "RPBE single point of a molecule in the DFT code, with a search for lower electronic states (4 atoms): 6 s on 8 vCPUs (AMD EPYC).", "HSE06-D3(BJ) single point of a molecule in the DFT code, with a search for lower electronic states (4 atoms): 34 s on 8 vCPUs (Intel Xeon).", "ωB97M-V single point of a molecule in the DFT code, with a search for lower electronic states (4 atoms): 63 s on 8 vCPUs (Intel Xeon).", "rev-vdW-DF2 single point, with a search for lower electronic states, 3 runs (104 to 108 atoms): 142 to 446 s each on 16 vCPUs (AMD EPYC, Intel Xeon, Intel Xeon 6975P-C).", "RPBE single point, with a search for lower electronic states, 3 runs (104 to 108 atoms): 111 to 327 s each on 16 vCPUs (AMD EPYC, Intel Xeon 6975P-C).", "HSE06-D3(BJ) single point, with a search for lower electronic states (104 atoms): 1,030 s on 16 vCPUs (Intel Xeon).", "ωB97M-V single point, with a search for lower electronic states (104 atoms): 4,583 s on 16 vCPUs (Intel Xeon).", "HSE06-D3(BJ) single point, with a search for lower electronic states, 2 runs (108 atoms): 32 to 40 s each on one H100.", "ωB97M-V single point, with a search for lower electronic states, 2 runs (108 atoms): 87 s each on one H100.", "r²SCAN+rVV10 force constants by finite differences in the DFT code, 6 runs (104 to 108 atoms): 839 to 1,875 s each on 16 vCPUs (AMD EPYC, Intel Xeon).", "r²SCAN+rVV10 force constants by finite differences in the DFT code (4 atoms): 137 s on 8 vCPUs (Intel Xeon).", "single points on a second search's paths with the learned potential PET-MAD and D3(BJ) (108 atoms): 80 s on 4 vCPUs (Intel Xeon).", "rev-vdW-DF2 single points on 3 structures in the DFT code, with a search for lower electronic states (108 atoms): 448 s on 16 vCPUs (AMD EPYC).", "RPBE single points on 3 structures in the DFT code, with a search for lower electronic states (108 atoms): 449 s on 16 vCPUs (AMD EPYC).", "HSE06-D3(BJ) single points on 3 structures in the DFT code, with a search for lower electronic states (108 atoms): 102 s on one H100."]}